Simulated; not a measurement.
{"material": "amorphous Zr₆₇B₁₉La₁₄", "family": "amorphous metals", "design": {"base": "Zr", "second": "La", "second_percent": 14, "third": "B", "third_percent": 19, "fourth": null, "fourth_percent": 0}, "nominal_atomic_percent": {"B": 19.0, "La": 14.0, "Zr": 67.0}, "method": "The learned potential PET-MAD-S 1.6 cooled 6 melts of about 100 atoms (starting temperature 4000 to 4500 K) at 110 to 120 K/ps, with its pressure corrected to DFT's, to 45% of their starting temperature, and then to 300 K in a few ps. r²SCAN then relaxed each glass's atoms and volume at 0 K. So fast a quench leaves more disorder than a real glass has, and the composition may really crystallise or unmix. VASP then calculated the cells in r²SCAN at one k-point, without spin. A cell counts as relaxed if no force is over 0.15 eV/Å. A learned potential proposes how the ions follow a strain, and directions in which it slides are pinned. That can leave one cell's modulus a fifth too high. The moduli are Voigt's averages, an upper bound. Neighbours are counted within the mean of their solid-angle shells (but within 0.4 Å of the sum of their covalent radii for a pair of B or P with B, Si, P or Ge), and their means are over the atoms. The mean bond length averages each kind of bond's median. In the list of neighbours alone, the pairs of La with any metal are instead counted up to the first minimum in each pair's radial distribution function, pooled over our metallic glasses: 4.76 Å for La–La and 4.62 Å for La–Zr. Those minima are broad, and cutoffs that were 0.1 Å shorter would lower the count around La by 3%. The longest of those pairs needn't touch. The solid-angle shells leave out a large atom's furthest neighbours, so the mean coordination number is under this list's average of 12.4, and the mean bond length is shorter than it would be over this list's pairs. Counts up to those minima weren't in the check against measurements. The formation energy is from the elements' crystals and molecules, whose runs had their own cutoff and k-meshes, with no correction.", "check_against_measurements": {"summary": "Against measurements on amorphous metals, this method's mean error, and its root-mean-square error in a change, were: density 3% high and 9% (31 cases); Young's modulus 9% low and 17% (58 cases, and 2 with no value). Over amorphous materials of all sorts, they were 1% high and 2% for 50 bond lengths, and 1% high and 13% for 53 coordination numbers. No formation energy or thermal conductivity was compared. Magnetisations were compared almost only for alloys rich in Fe, Co and Ni. The spins start parallel, so a dilute alloy can keep a moment here and really be no ferromagnet, as Co₄₅Y₅₅ did, with 0.12 T.", "properties": {"density": {"bar": "missed, with an error in a change of 9%, against a bar of 5.5% and 80% for predicting no change", "least_change_taken_as_resolved": "10%"}, "Young's modulus": {"bar": "missed, with an error in a change of 17% (20% among films), against a bar of 11% and 81% for predicting no change", "least_change_taken_as_resolved": "22%"}}}, "density_g_per_cm3": {"mean": 6.306, "standard_error": 0.011, "cells": 6}, "youngs_modulus_gpa": null, "mean_coordination": {"mean": 11.7, "standard_error": 0.051, "cells": 6}, "mean_bond_length_angstrom": {"mean": 3.12, "standard_error": 0.005, "cells": 6}, "formation_energy_ev_per_atom": {"mean": -0.02, "standard_error": 0.004, "cells": 6}, "reuss_lower_bound_on_youngs_modulus_gpa": null, "neighbours": {"B": {"B": {"number": 0.596, "median_distance_angstrom": 1.739}, "La": {"number": 0.772, "median_distance_angstrom": 3.013}, "Zr": {"number": 6.675, "median_distance_angstrom": 2.535}}, "La": {"B": {"number": 1.048, "median_distance_angstrom": 3.013}, "La": {"number": 3.548, "median_distance_angstrom": 3.661}, "Zr": {"number": 10.786, "median_distance_angstrom": 3.606}}, "Zr": {"B": {"number": 1.893, "median_distance_angstrom": 2.535}, "La": {"number": 2.254, "median_distance_angstrom": 3.606}, "Zr": {"number": 8.92, "median_distance_angstrom": 3.229}}}, "notes_on_the_results": {"why_null": "Values of youngs_modulus_gpa and reuss_lower_bound_on_youngs_modulus_gpa that aren't known to be sound are left out.", "remarks": ["Cell 4 gave no elastic constants. The learned potential, which proposes the ions' moves, kept sliding into other minima.", "Cell 6 gave no elastic constants. The learned potential, which proposes the ions' moves, kept sliding into other minima."]}, "run_times": ["melt and quench on the learned potential PET-MAD-S 1.6 (with VASP's single points, to correct its pressure), 6 runs (97 to 103 atoms): 8,235 to 8,958 s each on 4 vCPUs (AMD EPYC).", "r²SCAN relaxation in VASP, 6 runs (97 to 103 atoms): 2,546 to 6,925 s each on 16 vCPUs (AMD EPYC, Intel Xeon).", "r²SCAN elastic constants in VASP, 4 runs (97 to 103 atoms): 3,518 to 4,146 s each on 16 vCPUs (AMD EPYC, Intel Xeon).", "r²SCAN elastic constants in VASP, with no result, 2 runs: 586 to 762 s each on 16 vCPUs (AMD EPYC, Intel Xeon)."]}